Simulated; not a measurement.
{"formula": "MnFeO3", "space_group": "Ibca", "property": "magnetic ground state among collinear orders", "method": {"name": "r²SCAN+U (U = 1.7 eV on Mn and 2.5 eV on Fe)", "program": "dft", "known_error": "On oxides and halides with a U in our tests, it told rightly whether a magnet has a net moment or is an antiferromagnet in 158 of 184, missed measured ordered moments by 0.3 μB on average, and gave an order to 10 of 11 that really have none. Its competing phases and elements may have used any of our builds. Put on one zero, their energies agreed within 0.13 meV per atom in nine of ten, but about one magnetic run in fifty ended in another state."}, "notes": ["The moments are spins alone, and a site's is that within a sphere whose radius is about 0.4 of its atom's shortest bond.", "A label such as Mn1 counts that element's sites, in the structure's order.", "In our tests on oxides, the gap in r²SCAN with a U missed measured ones by 0.5 eV on average, and was about as often too wide as too narrow."], "caution": "Some of these results are doubtful; see the notes after them.", "values": {"magnetic_order": "antiferromagnetic", "kind_of_order_is_decided_in_this_method": false, "net_moment_μB_per_formula_unit": 0.0, "site_moments_μB": {"Mn1": [3.36, -3.36], "Mn2": [3.27, -3.27], "Fe1": [3.97, -3.97], "Fe2": [3.92, -3.92], "O1": [0.04, -0.04, 0.0], "O2": [0.06, -0.06], "O3": [0.04, -0.04]}, "list_of_orders": [{"order": "the ground state's order (spins opposed in all of the Fe1–Fe2 pairs at 3.09 Å, half of the Fe2–Mn2 pairs at 3.09 Å, half of the Fe1–Mn1 pairs at 3.13 Å, half of the Fe1–Mn2 pairs at 3.59 Å, all of the Fe1–Fe2 pairs at 3.64 Å, half of the Fe1–Fe1 pairs at 4.73 Å and none at 4.76 Å)", "energy_meV_per_magnetic_atom": -66}, {"order": "spins opposed in all of the Fe1–Fe2 pairs at 3.09 Å, all of the Fe2–Mn2 pairs at 3.09 Å, none of the Fe1–Mn1 pairs at 3.13 Å, none of the Fe1–Mn2 pairs at 3.59 Å, all of the Fe1–Fe2 pairs at 3.64 Å, none of the Fe1–Fe1 pairs at 4.73 Å and none at 4.76 Å", "energy_meV_per_magnetic_atom": -65}, {"order": "spins opposed in all of the Fe1–Fe2 pairs at 3.09 Å, all of the Fe2–Mn2 pairs at 3.09 Å, half of the Fe1–Mn1 pairs at 3.13 Å, none of the Fe1–Mn2 pairs at 3.59 Å, all of the Fe1–Fe2 pairs at 3.64 Å, none of the Fe1–Fe1 pairs at 4.73 Å and none at 4.76 Å", "energy_meV_per_magnetic_atom": -65}, {"order": "Fe opposed to Mn (spins opposed in none of the Fe1–Fe2 pairs at 3.09 Å, all of the Fe2–Mn2 pairs at 3.09 Å, all of the Fe1–Mn1 pairs at 3.13 Å, all of the Fe1–Mn2 pairs at 3.59 Å, none of the Fe1–Fe2 pairs at 3.64 Å, none of the Fe1–Fe1 pairs at 4.73 Å and none at 4.76 Å)", "energy_meV_per_magnetic_atom": -40}, {"order": "parallel spins", "energy_meV_per_magnetic_atom": 0}]}, "structure": {"cell": {"a": 9.402, "b": 9.504, "c": 9.44}, "sites": [["Mn", "8c", 0.2166, 0, 0.25], ["Mn", "8d", 0.25, 0.2182, 0], ["Fe", "8a", 0, 0, 0], ["Fe", "8e", 0, 0.25, 0.2892], ["O", "16f", 0.0833, 0.1251, 0.1472], ["O", "16f", 0.1332, 0.1435, 0.4204], ["O", "16f", 0.1425, 0.0936, 0.8641]], "relaxed_in": "r²SCAN+U (U = 1.7 eV on Mn and 2.5 eV on Fe)", "starting_structure": "a calculated one from the Materials Project"}, "ground_state": {"method": "r²SCAN+U", "program": "dft", "energy_above_hull_meV_per_atom": 17}, "notes_on_the_results": {"notes": ["By their coarse meshes of k-points, the list's energies can be several meV off.", "The magnetic order is undecided, since the lowest states are too close to rank with confidence. One of them has a net moment of 4.0 μB per formula unit, and the values are for another. Spins are opposed in half of the Fe2–Mn2 pairs at 3.09 Å and in all of the Fe1–Fe2 pairs at 3.10 Å.", "This is the lowest state found from 85 collinear starts. The list's distances and energies, per Mn or Fe atom, are from rougher runs with fewer k-points, on the structure relaxed from parallel spins. With the two compared states relaxed and with the full k-points, this state lies 71 meV per Mn or Fe atom below parallel spins. In rougher runs, whose k-points may differ, another magnetic order lies only 1.1 meV per Mn or Fe atom above the one that is given, and has a gap in r²SCAN+U that is about 0.5 eV narrower. The list leaves out further states, from −65 up.", "In its magnetic order, a distortion shifts atoms by up to 0.03 Å, which is averaged out in the structure that is given. Before that averaging, Mn2 has 6 O at 1.86 to 2.31 Å; Fe2 has 6 O at 1.95 to 2.14 Å.", "The electrons with a U may settle in several states, and this is the lowest that a search found in this cell."]}}